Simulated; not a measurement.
{"capacitor": "A film of tetragonal (P4mm) BaTiO₃ (001), 17 cation planes thick, ending in TiO₂, at the polar bulk's lattice, between SrO-ended SrIrO₃(001) electrodes", "model": "It's a periodic stack at 0 K, which starts as one domain with abrupt, coherent interfaces, though the search may move their outermost anions. One slab of the electrode joins the film's top to the next image's bottom, which shorts the capacitor. The cell's area is 15.7 Å², each plane has 1 of the film's cations, and the electrodes are strained onto it. All but three planes at each face of the film move sideways as one, so in its middle the octahedra can't tilt, nor the film polarise in its plane. Each electrode is centred on the fourfold axis of a simple perovskite's cell, and the stack is held to whatever symmetry it has.", "method": "Plane-wave PAW DFT in VASP 6.6.1 at 520 eV, with 6 irreducible k-points, Gaussian smearing of 0.15 eV and no spin. For each face the learned potential PET-MAD proposed structures, from the registries that keep a simple perovskite's fourfold axis, at one orientation of the electrode. The whole stack's atoms and its third cell vector were then relaxed in r²SCAN+rVV10, with PET-MAD proposing the steps. Every other method is a single point on that structure. A barrier is the distance from the Fermi level to the film's band edge, extrapolated to its outermost cations along the straight line of the electrostatic potential at its middle's atoms, whose slope is the field. In a polar (001) fluorite that line is fitted with a tail from each face, which falls to 31% a plane, so its field is the one that the middle would have without the faces' distortions. r²SCAN+rVV10's edges are those of a crystal that repeats the film's middle, on a Γ-centred mesh and without spin–orbit coupling. Each other method's edges are those, moved by its difference from r²SCAN+rVV10 in the bulk. r²SCAN+rVV10, PBEsol, LDA and RPBE, whose gaps are too small, are each self-consistent in the whole stack, as is TASK, whose gap is wider. The values with HSE06's edges keep r²SCAN+rVV10's potential and Fermi level in the stack. The polarisation is the Berry phase of the crystal that repeats the middle, and the displacement field adds the electrons' response to the film's field, by PBEsol's optical permittivity. A layer's offset is null where it lacks a fifth or more of the bulk's anions. A contact is a pair within 1.2 times the sum of its covalent radii, and isn't a bond where anions lie between two metals.", "known_errors": "These ideal interfaces miss our marks against measured ones, which are rough, oxidised and full of defects. Our 52 barriers with HSE06's edges are a mean of 0.6 eV (28%) off, counting three that we couldn't calculate as wholly wrong, and their changes between electrodes 0.47 eV (94%), with 71% of signs right. In GaN the Fermi level always came out too near the valence band, by up to 1.2 eV. In our own tests, HSE06 in the whole stack differed from its edges alone by a mean of 0.15 eV, and by up to 0.7 (25%). An electrode twice as thick moved two stacks' barriers by up to 0.07 eV (3%), and Quantum ESPRESSO matched VASP's PBEsol barriers to a mean of 0.01 eV (under 1%). The barriers' changes on switching also miss our mark. Eight are a mean of 0.7 eV (130%) from measured ones, which is worse than guessing no change. SrRuO₃'s screening length on BaTiO₃ is 2.1 and 3.4 times two measured ones. An electrode twice as thick moved two stacks' changes by 0.05 eV (14 and 10%). Faces of nearly the same energy can have very different barriers, and the search can miss a lower one. Between HfO₂, Hf₀.₅Zr₀.₅O₂ and ZrO₂ on one electrode, beyond the usual shift between those films, 30% of the barriers differed by over 0.25 eV (14% of their mean), and the worst by 2.5 eV, which can reverse the change on switching. So such a difference may come from the face that was found, and not from the film or electrode.", "numerical_checks": "The relaxation took 6 DFT points, and left a largest force of 0.008 eV/Å. A single point with spin ended with moments of up to 0.60 µB, on Ir, and an energy 0.039 eV a cell lower. A finer k-mesh moves PBEsol's barriers by up to 0.013 eV (0.7% of its gap), and the voltage across the film from -0.564 to -0.572 V (by 1%). Spin moves r²SCAN+rVV10's barriers by up to 0.077 eV (3.4% of its gap), and the voltage across the film from -0.627 to -0.635 V (by 1%).", "doubts": ["Some of these results are doubtful; see the notes after them."], "the_film's_bulk": {"lattice": "stress-free", "atoms_in_its_cell": 5, "that_cell's_r²SCAN+rVV10_edges_A": [3.965, 3.965, 4.061], "angles_deg": [90.0, 90.0, 90.0], "gaps_eV": {"r²SCAN+rVV10": 2.23, "PBEsol": 1.83, "LDA": 1.78, "RPBE": 1.91, "TASK": 2.62, "HSE06": 3.33}, "the_polar_phase's_r²SCAN+rVV10_polarisation_across_the_film_uC_per_cm2": 34.4, "its_PBEsol_optical_permittivity": 5.65}, "the_electrodes": {"crystal": "cubic perovskite SrIrO₃", "face": "SrO-ended SrIrO₃(001)", "r²SCAN+rVV10_bulk_a_b_c_A": [3.96, 3.96, 3.96], "principal_strains_to_fit_the_film_percent": [0.1, 0.1], "atomic_planes": 7, "atoms_in_its_first_plane": {"Sr": 1, "O": 1}}, "on_switching": {"about": "The downward state is the upward one inverted. Each electrode keeps one registry in both polarities, but its bonding can change. The effective screening length is ε₀ times the barrier's change over the displacement field's, and is negative where that bonding outweighs the imperfect screening.", "either_electrode": {"electron_barrier_with_the_polarisation_pointing_away_less_towards_it_eV": {"r²SCAN+rVV10": 0.63, "PBEsol": 0.56, "LDA": 0.57, "RPBE": 0.59, "TASK": 0.7, "the_methods_agree_in_sign": "yes", "PBEsol_on_a_finer_k-mesh": 0.57, "r²SCAN+rVV10_with_spin": 0.64}, "r²SCAN+rVV10_effective_screening_length_A": 0.112}}, "polarised_upwards": {"outcome": "It stays polar, with 75% of the bulk's polarisation across its middle.", "between_the_outermost_cation_planes_A": 32.23, "barriers_at_the_bottom_and_top_eV": {"HSE06's edges on r²SCAN+rVV10's line-up": {"for_electrons": [1.48, 0.86], "for_holes": [1.84, 2.46]}, "r²SCAN+rVV10": {"for_electrons": [1.09, 0.46], "for_holes": [1.12, 1.75]}, "PBEsol": {"for_electrons": [0.77, 0.21], "for_holes": [1.04, 1.6]}, "LDA": {"for_electrons": [0.73, 0.16], "for_holes": [1.04, 1.6]}, "RPBE": {"for_electrons": [0.84, 0.26], "for_holes": [1.05, 1.64]}, "TASK": {"for_electrons": [1.35, 0.65], "for_holes": [1.26, 1.96]}, "PBEsol_on_a_finer_k-mesh": {"for_electrons": [0.77, 0.2], "for_holes": [1.04, 1.61]}, "r²SCAN+rVV10_with_spin": {"for_electrons": [1.02, 0.39], "for_holes": [1.19, 1.82]}}, "upward_field_in_the_film_MV_per_cm": {"r²SCAN+rVV10": -1.9, "PBEsol": -1.8, "LDA": -1.8, "RPBE": -1.8, "TASK": -2.2}, "r²SCAN+rVV10_in_the_middle": {"upward_polarisation_of_its_structure_at_no_field_uC_per_cm2": 25.7, "upward_displacement_field_uC_per_cm2": 24.7, "strain_across_the_film_percent": -0.8}, "r²SCAN+rVV10_cation_planes_from_the_bottom": {"height_A": [0.0, 1.98, 4.04, 6.0, 8.07, 10.02, 12.1, 14.05, 16.13, 18.08, 20.16, 22.12, 24.19, 26.15, 28.22, 30.18, 32.23], "cations'_offset_above_their_layer's_anions_A": [0.11, 0.09, 0.1, 0.09, 0.1, 0.08, 0.1, 0.08, 0.1, 0.08, 0.1, 0.08, 0.1, 0.08, 0.1, 0.09, 0.08], "that_offset_in_the_bulk_A": [0.14, 0.13, 0.14, 0.13, 0.14, 0.13, 0.14, 0.13, 0.14, 0.13, 0.14, 0.13, 0.14, 0.13, 0.14, 0.13, 0.14], "states_at_the_Fermi_level_per_eV_and_cation": [0.012, 0.0016, 0.00018, 1.3e-05, 2.9e-06, 2.4e-07, 9.8e-08, 5.8e-09, 1e-07, 3.8e-09, 1.3e-06, 1.4e-07, 1.9e-05, 6.8e-06, 0.00047, 0.001, 0.017], "cations'_mean_Bader_charge_e": [2.3, 1.56, 2.3, 1.56, 2.3, 1.56, 2.3, 1.56, 2.3, 1.56, 2.3, 1.56, 2.3, 1.56, 2.3, 1.56, 2.29]}, "r²SCAN+rVV10_interfaces": {"bottom": {"outermost_cations_to_the_electrode's_first_plane_A": 1.96, "that_plane's_buckling_A": 0.08, "outermost_non-metals'_heights_beyond_those_cations_A": {"O": [0.11, 0.11]}, "contacts_from_the_film_to_the_electrode": [{"pair": "Ti–O", "per_nm2": 6.4, "shortest_and_mean_A": [1.99, 1.99]}, {"pair": "O–Sr", "per_nm2": 25.4, "shortest_and_mean_A": [2.68, 2.68]}, {"pair": "Ti–Sr", "per_nm2": 25.4, "shortest_and_mean_A": [3.4, 3.4]}, {"pair": "Ba–Sr", "per_nm2": 6.4, "shortest_and_mean_A": [3.89, 3.89]}], "Bader_charge_of_the_electrode's_nearer_half_e_per_nm2": 1.36, "outermost_non-metals'_mean_Bader_charges_e": {"O": -1.32}, "search": "Of 2 structures relaxed on PET-MAD, no other was distinct and low enough to try in DFT."}, "top": {"outermost_cations_to_the_electrode's_first_plane_A": 1.87, "that_plane's_buckling_A": 0.08, "outermost_non-metals'_heights_beyond_those_cations_A": {"O": [-0.08, -0.08]}, "contacts_from_the_film_to_the_electrode": [{"pair": "Ti–O", "per_nm2": 6.4, "shortest_and_mean_A": [1.83, 1.83]}, {"pair": "O–Sr", "per_nm2": 25.4, "shortest_and_mean_A": [2.81, 2.81]}, {"pair": "Ti–Sr", "per_nm2": 25.4, "shortest_and_mean_A": [3.39, 3.39]}, {"pair": "Ba–Sr", "per_nm2": 6.4, "shortest_and_mean_A": [3.96, 3.96]}], "Bader_charge_of_the_electrode's_nearer_half_e_per_nm2": 1.15, "outermost_non-metals'_mean_Bader_charges_e": {"O": -1.31}, "search": "Of 2 structures relaxed on PET-MAD, no other was distinct and low enough to try in DFT."}}, "r²SCAN+rVV10_structure": {"formula": "Ti9O36Ba8Sr4Ir3", "cell_A": [[3.965, 0.0, 0.0], [0.0, 3.965, 0.0], [0.0, 0.0, 48.013]], "atoms_x_y_z_A": "O 1.98 1.98 -5.98; Sr 0.00 0.00 -5.91; O 0.00 1.98 -4.07; O 1.98 0.00 -4.07; Ir 1.98 1.98 -3.94; O 1.98 1.98 -1.99; Sr 0.00 0.00 -1.92; O 1.98 0.00 -0.11; O 0.00 1.98 -0.11; Ti 1.98 1.98 0.00; O 1.98 1.98 1.89; Ba 0.00 0.00 1.98; O 1.98 0.00 3.94; O 0.00 1.98 3.94; Ti 1.98 1.98 4.04; O 1.98 1.98 5.91; Ba 0.00 0.00 6.00; O 1.98 0.00 7.97; O 0.00 1.98 7.97; Ti 1.98 1.98 8.07; O 1.98 1.98 9.94; Ba 0.00 3.97 10.02; O 1.98 0.00 11.99; O 0.00 1.98 11.99; Ti 1.98 1.98 12.10; O 1.98 1.98 13.97; Ba 0.00 0.00 14.05; O 1.98 0.00 16.02; O 0.00 1.98 16.02; Ti 1.98 1.98 16.13; O 1.98 1.98 18.00; Ba 0.00 3.97 18.08; O 1.98 0.00 20.06; O 0.00 1.98 20.06; Ti 1.98 1.98 20.16; O 1.98 1.98 22.03; Ba 0.00 0.00 22.12; O 1.98 0.00 24.09; O 0.00 1.98 24.09; Ti 1.98 1.98 24.19; O 1.98 1.98 26.06; Ba 0.00 0.00 26.15; O 1.98 0.00 28.12; O 0.00 1.98 28.12; Ti 1.98 1.98 28.22; O 1.98 1.98 30.09; Ba 0.00 0.00 30.18; O 1.98 0.00 32.16; O 0.00 1.98 32.16; Ti 1.98 1.98 32.23; O 1.98 1.98 34.06; Sr 0.00 0.00 34.14; O 0.00 1.98 35.92; O 1.98 0.00 35.92; Ir 1.98 1.98 36.08; O 1.98 1.98 38.06; Sr 0.00 0.00 38.12; O 0.00 1.98 39.94; O 1.98 0.00 39.94; Ir 1.98 1.98 40.07"}}, "notes_on_the_results": {"doubts": ["In this stack, in PBEsol, LDA and RPBE a band edge at a face is within 0.3 eV of the Fermi level or past it, which may pin those methods there."]}, "run_times": ["r²SCAN+rVV10 relaxation of the film's bulk crystal in VASP (5 atoms): 494 s on 32 vCPUs (AMD EPYC).", "r²SCAN+rVV10, PBEsol, LDA, RPBE, TASK band edges of the film's bulk crystal in VASP (5 atoms): 51 s on 32 vCPUs (AMD EPYC).", "HSE06 band edges of the film's bulk crystal in VASP (5 atoms): 881 s on 32 vCPUs (AMD EPYC).", "r²SCAN+rVV10 Berry phases and PBEsol optical permittivity of the film's bulk crystal in VASP (5 atoms): 1,003 s on 32 vCPUs (AMD EPYC).", "r²SCAN+rVV10 relaxation of an electrode's bulk crystal in VASP (5 atoms): 329 s on 16 vCPUs (AMD EPYC).", "search for an interface's structure with the learned potential PET-MAD, 2 runs (35 atoms): 46 to 55 s each on 8 vCPUs (AMD EPYC).", "first relaxation of a capacitor with the learned potential PET-MAD (60 atoms): 17 s on 8 vCPUs (AMD EPYC).", "r²SCAN+rVV10 relaxation of a capacitor in VASP, with steps from PET-MAD (60 atoms): 1,407 s on 32 vCPUs (Intel Xeon).", "r²SCAN+rVV10 single point of a capacitor in VASP, with Bader charges by critic2 (60 atoms): 407 s on 32 vCPUs (AMD EPYC).", "PBEsol, LDA, RPBE single points of a capacitor in VASP (60 atoms): 330 s on 32 vCPUs (Intel Xeon).", "PBEsol single point of a capacitor in VASP (60 atoms): 339 s on 32 vCPUs (AMD EPYC).", "r²SCAN+rVV10 single point of a capacitor with spin in VASP (60 atoms): 1,128 s on 32 vCPUs (AMD EPYC).", "TASK single point of a capacitor in VASP (60 atoms): 424 s on 32 vCPUs (AMD EPYC).", "r²SCAN+rVV10 band edges and Berry phase of a crystal that repeats the film's middle in VASP (5 atoms): 88 s on 32 vCPUs (Intel Xeon)."]}